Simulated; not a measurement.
{"material": "amorphous SiO₂/largely crystalline HfO₂ with an oxide layer of Al", "family": "dipole layers between amorphous silica and largely crystalline hafnia", "design": {"dopant": "Al", "codopant": null, "share": 50}, "added_cations_1e14_per_cm2": {"Al": 7.26}, "method": "Learned potentials made this structure. NEP89 quenched the two films, and PET-MAD relaxed them, and then, with every mass set to 25 u, melted the middle of the stack at 5000 K, held it at 3200 K for 4.5 ps, cooled it to 1400 K in 9 ps and then to 100 K, and relaxed it. r²SCAN at 500 eV (PAW, Γ point, dipole correction) then relaxed it for up to 12 steps, towards 0.12 eV/Å. Atoms tagged 0 stayed where the potentials put them, and those tagged 2 moved as one body. The undoped stacks' and crystalline oxides' values were calculated beforehand in the DFT code, with the same PAW files. A threshold shift is the vacuum step of a blank, which is the same stack with a layer of HfO₂, less this stack's.", "check_against_measurements": "This method missed its check: for six elements, differences between mean shifts were 0.32 V off, where 0.25 was allowed and predicting no change gives 0.44. That supports a large change's direction, and not its size. The other quantities are unchecked. Measured with Al alone, in other stacks: +40 mV for each 10¹⁴/cm² (Suarez-Segovia et al., IEEE Electron Device Letters), and +0.12 V for 0.56 nm of its oxide (Zheng et al., IEEE Transactions on Electron Devices, 2022).", "limits": "There is no silicon channel, gate metal or fixed charge, and the layer was put at the interface by hand. The potentials have no explicit long-range electrostatics. PET-MAD's energies favour large dipoles more than r²SCAN's do, so it probably exaggerates differences between layers. The slab's free faces can set its gap. The melt's height is fixed by an assumed volume for each oxide, which the added thickness mostly repeats.", "note": "This is one small glass. Its step scatters from glass to glass by 0.6 to 1.2 V, depending on the layer, so only the mean of many is a prediction. A state's shares are as the DFT code divides it among the atoms, and another division would give other shares.", "zero_of_the_shifts": "The blank only adds HfO₂ to HfO₂, which should shift nothing, yet its vacuum step lies 0.26 ± 0.05 V from that of the stack with no layer, for an unknown cause. So the zero of these shifts is unsure by about that much, and those from the blank were mostly more negative than the measured ones.", "threshold_shift_of_all_cells_V": {"mean": 0.183, "standard_error": 0.08, "cells": 128, "mean_from_the_stack_with_no_layer": 0.448}, "r2SCAN": {"vacuum_step_hafnia_less_silica_eV": -1.89, "slab_gap_eV": 4.189, "highest_filled_state_shares": {"Si": 0.03, "O": 0.95, "Hf": 0.0, "Al": 0.01}, "lowest_empty_state_shares": {"Si": 0.0, "O": 0.39, "Hf": 0.61, "Al": 0.0}, "threshold_shift_V": 0.362, "largest_force_left_eV_per_angstrom": 0.082, "dopants": {"Al": {"effective_coordination_number": 4.1, "oxygen_bond_angstrom": 1.782, "share_of_its_oxygens_on_Si": 0.32, "share_of_its_oxygens_on_Hf": 0.68}}, "Si_O_Si_bridges": 42, "oxygens_on_one_Si": 12, "O_O_bonds": 0}, "structure_from_the_learned_potentials": {"cell_angstrom": [10.5, 10.5, 29.0], "elements": "Si O O O O O O O O O Si O Si O O Si Si Si O O O O Si O O O O O Si O O Si O O O Si Si O O O O O O O O Si O Si O O Si Si Si O Si Si Si Si O O Si O O Si O O O Si O O Si O O O Hf Hf Hf O O Hf Hf O O O O Hf O O O Hf O O Hf O O O Hf O O Hf Hf Hf O Hf O O O O Hf O Hf O O O Hf Hf O O O O Hf O Hf O Hf O O O O Hf O O O O O O O Hf O O O O Hf Hf Al O O O Al Al O Al O O O O Al Al O O Al Al O O", "tags": "10111111100010110000100100100100111111000100100010111111100011001100011121121111111122221112121212122121122122222111212221212212122211211121122211111111111111111111", "positions_angstrom": [[3.95, 4.86, 15.058], [1.604, 3.578, 8.906], [9.035, 1.639, 9.888], [1.549, 1.254, 9.932], [7.024, 5.297, 12.024], [7.973, 9.761, 10.198], [9.794, 0.888, 12.299], [6.71, 0.069, 12.506], [5.384, 9.208, 10.74], [5.848, 6.997, 9.269], [1.526, 3.075, 7.373], [8.261, 9.441, 5.642], [9.479, 2.171, 11.355], [1.726, 1.472, 7.308], [9.317, 6.474, 12.519], [9.447, 7.499, 13.753], [8.939, 3.014, 6.288], [4.393, 4.19, 7.315], [9.164, 0.213, 7.765], [5.529, 4.785, 6.256], [2.881, 9.782, 10.464], [5.599, 0.946, 6.47], [9.341, 0.075, 6.147], [8.181, 7.38, 14.718], [7.541, 5.536, 7.826], [2.897, 3.779, 6.709], [2.632, 9.767, 17.738], [0.413, 10.182, 5.885], [8.28, 0.438, 9.085], [0.241, 7.013, 14.754], [4.138, 5.215, 8.548], [7.196, 8.347, 6.274], [2.847, 3.465, 11.267], [7.261, 7.994, 12.01], [0.31, 9.556, 10.666], [0.153, 10.028, 12.236], [1.506, 10.125, 9.716], [4.4, 3.446, 15.676], [1.435, 9.415, 8.125], [3.192, 10.084, 6.237], [8.231, 4.339, 5.585], [8.429, 3.104, 12.087], [5.116, 2.912, 8.011], [6.744, 0.899, 8.8], [8.328, 6.63, 10.052], [7.1, 5.345, 6.266], [7.702, 2.66, 7.312], [7.386, 6.855, 8.77], [3.547, 7.704, 9.327], [7.171, 6.848, 5.586], [1.631, 2.833, 10.35], [4.401, 6.37, 9.593], [2.558, 0.546, 13.901], [5.917, 2.871, 12.642], [4.153, 9.162, 9.74], [7.943, 6.57, 11.632], [6.851, 9.448, 11.376], [1.708, 10.411, 6.869], [7.702, 8.119, 7.803], [9.097, 1.572, 5.496], [7.171, 3.849, 12.776], [4.147, 5.777, 11.06], [4.488, 10.1, 8.466], [6.295, 1.896, 7.609], [9.899, 8.937, 13.172], [1.643, 10.29, 12.809], [5.653, 8.899, 6.292], [4.717, 10.113, 6.857], [10.487, 3.394, 6.799], [4.075, 0.847, 13.54], [3.223, 4.878, 12.042], [0.288, 3.107, 11.192], [4.652, 5.956, 23.504], [8.869, 5.838, 19.475], [7.867, 2.939, 15.933], [6.091, 9.46, 21.977], [1.316, 3.201, 15.799], [4.034, 4.065, 18.324], [1.01, 3.866, 17.817], [7.533, 0.914, 19.268], [2.376, 7.797, 19.315], [6.607, 1.412, 15.029], [6.431, 2.517, 19.86], [1.116, 6.055, 19.83], [2.211, 5.958, 23.452], [0.841, 2.459, 21.972], [9.903, 9.458, 23.503], [4.976, 0.709, 21.686], [7.01, 3.972, 17.462], [4.42, 2.394, 17.391], [0.974, 9.298, 19.866], [10.225, 7.709, 21.689], [3.453, 8.275, 16.064], [4.978, 7.707, 21.69], [6.334, 9.631, 19.74], [10.227, 4.209, 21.688], [8.068, 7.584, 19.257], [2.211, 2.459, 23.445], [2.975, 7.476, 14.393], [8.757, 4.207, 23.081], [6.094, 2.458, 21.982], [5.063, 5.985, 18.155], [9.903, 5.958, 23.503], [4.756, 9.829, 18.52], [3.556, 6.073, 19.532], [4.977, 4.207, 21.689], [2.252, 0.706, 21.49], [3.887, 1.215, 18.988], [0.842, 5.959, 21.977], [2.211, 9.462, 23.45], [3.505, 4.206, 23.078], [7.462, 2.461, 23.459], [7.505, 4.204, 21.496], [2.223, 4.928, 15.172], [2.241, 4.492, 19.413], [7.708, 4.225, 19.413], [7.504, 0.714, 21.497], [1.292, 2.45, 19.869], [7.504, 7.708, 21.496], [4.652, 9.457, 23.501], [3.505, 0.706, 23.075], [7.517, 4.045, 14.369], [6.091, 5.957, 21.979], [1.823, 7.392, 17.177], [3.506, 7.707, 23.079], [7.461, 9.462, 23.45], [7.898, 9.523, 16.33], [2.255, 4.21, 21.491], [0.166, 9.555, 16.34], [8.756, 7.708, 23.08], [9.905, 2.457, 23.501], [10.225, 0.708, 21.685], [6.802, 7.233, 17.663], [3.523, 9.385, 20.022], [4.652, 2.456, 23.504], [9.02, 2.632, 19.37], [1.661, 1.838, 14.405], [2.077, 0.455, 19.465], [7.462, 5.959, 23.452], [8.749, 9.646, 18.926], [6.304, 5.849, 19.77], [2.254, 7.708, 21.495], [0.842, 9.458, 21.976], [8.757, 0.708, 23.08], [5.756, 1.287, 13.321], [2.544, 10.04, 15.233], [1.847, 5.61, 12.48], [8.387, 1.282, 17.299], [6.525, 0.061, 16.142], [1.6, 0.178, 16.612], [9.308, 7.458, 17.351], [0.278, 7.768, 16.471], [4.233, 7.839, 18.057], [5.975, 0.921, 17.676], [5.118, 9.482, 16.298], [9.86, 3.107, 15.852], [7.869, 7.769, 16.346], [9.325, 10.24, 17.317], [0.443, 0.902, 17.929], [4.499, 6.05, 16.07], [1.758, 6.33, 14.029], [0.058, 2.533, 18.554], [4.118, 4.847, 13.452], [2.539, 1.831, 16.81]]}, "structure_after_r2SCAN": {"cell_angstrom": [10.5, 10.5, 29.0], "elements": "Si O O O O O O O O O Si O Si O O Si Si Si O O O O Si O O O O O Si O O Si O O O Si Si O O O O O O O O Si O Si O O Si Si Si O Si Si Si Si O O Si O O Si O O O Si O O Si O O O Hf Hf Hf O O Hf Hf O O O O Hf O O O Hf O O Hf O O O Hf O O Hf Hf Hf O Hf O O O O Hf O Hf O O O Hf Hf O O O O Hf O Hf O Hf O O O O Hf O O O O O O O Hf O O O O Hf Hf Al O O O Al Al O Al O O O O Al Al O O Al Al O O", "tags": "10111111100010110000100100100100111111000100100010111111100011001100011121121111111122221112121212122121122122222111212221212212122211211121122211111111111111111111", "positions_angstrom": [[3.945, 4.79, 14.939], [1.604, 3.578, 8.906], [9.046, 1.627, 9.885], [1.565, 1.224, 9.909], [6.995, 5.267, 11.942], [7.971, 9.742, 10.179], [9.778, 0.858, 12.297], [6.737, 0.019, 12.492], [5.372, 9.194, 10.737], [5.848, 6.997, 9.269], [1.526, 3.075, 7.373], [8.261, 9.441, 5.642], [9.501, 2.149, 11.345], [1.726, 1.472, 7.308], [9.319, 6.403, 12.435], [9.446, 7.433, 13.66], [8.939, 3.014, 6.288], [4.393, 4.19, 7.315], [9.164, 0.213, 7.765], [5.529, 4.785, 6.256], [2.864, 9.742, 10.46], [5.599, 0.946, 6.47], [9.341, 0.075, 6.147], [8.172, 7.282, 14.602], [7.541, 5.536, 7.826], [2.897, 3.779, 6.709], [2.641, 9.688, 17.581], [0.413, 10.182, 5.885], [8.28, 0.438, 9.085], [0.239, 6.942, 14.641], [4.138, 5.215, 8.548], [7.196, 8.347, 6.274], [2.896, 3.41, 11.205], [7.254, 7.95, 11.968], [0.276, 9.542, 10.612], [0.122, 9.989, 12.181], [1.502, 10.1, 9.696], [4.371, 3.368, 15.548], [1.435, 9.415, 8.125], [3.192, 10.084, 6.237], [8.231, 4.339, 5.585], [8.462, 3.113, 12.056], [5.116, 2.912, 8.011], [6.744, 0.899, 8.8], [8.352, 6.618, 10.021], [7.1, 5.345, 6.266], [7.702, 2.66, 7.312], [7.386, 6.855, 8.77], [3.548, 7.708, 9.276], [7.171, 6.848, 5.586], [1.653, 2.797, 10.323], [4.398, 6.382, 9.565], [2.571, 0.485, 13.771], [5.924, 2.822, 12.508], [4.147, 9.158, 9.728], [7.933, 6.531, 11.58], [6.852, 9.414, 11.345], [1.708, 10.411, 6.869], [7.702, 8.119, 7.803], [9.097, 1.572, 5.496], [7.155, 3.82, 12.684], [4.136, 5.795, 11.029], [4.488, 10.1, 8.466], [6.295, 1.896, 7.609], [9.871, 8.883, 13.097], [1.622, 10.216, 12.726], [5.653, 8.899, 6.292], [4.717, 10.113, 6.857], [10.487, 3.394, 6.799], [4.075, 0.796, 13.384], [3.23, 4.837, 11.953], [0.331, 3.052, 11.201], [4.66, 5.87, 23.336], [8.878, 5.769, 19.318], [7.878, 2.874, 15.8], [6.099, 9.373, 21.809], [1.325, 3.141, 15.65], [4.043, 3.977, 18.182], [1.029, 3.79, 17.664], [7.549, 0.835, 19.1], [2.38, 7.712, 19.154], [6.57, 1.381, 14.925], [6.444, 2.434, 19.695], [1.124, 5.967, 19.666], [2.218, 5.872, 23.285], [0.848, 2.372, 21.804], [9.911, 9.372, 23.336], [4.984, 0.623, 21.518], [7.01, 3.892, 17.323], [4.438, 2.307, 17.254], [0.98, 9.217, 19.698], [10.233, 7.622, 21.521], [3.464, 8.212, 15.922], [4.985, 7.621, 21.523], [6.347, 9.532, 19.593], [10.234, 4.123, 21.52], [8.072, 7.512, 19.11], [2.218, 2.373, 23.277], [2.958, 7.425, 14.261], [8.764, 4.121, 22.913], [6.102, 2.372, 21.814], [5.063, 5.904, 18.008], [9.911, 5.872, 23.336], [4.769, 9.737, 18.375], [3.56, 5.994, 19.375], [4.984, 4.121, 21.522], [2.26, 0.62, 21.322], [3.901, 1.127, 18.829], [0.85, 5.873, 21.81], [2.218, 9.376, 23.283], [3.512, 4.12, 22.91], [7.469, 2.375, 23.292], [7.512, 4.118, 21.329], [2.228, 4.876, 15.052], [2.25, 4.407, 19.254], [7.724, 4.152, 19.258], [7.512, 0.628, 21.329], [1.291, 2.368, 19.703], [7.511, 7.622, 21.328], [4.659, 9.371, 23.333], [3.512, 0.62, 22.908], [7.463, 4.013, 14.283], [6.098, 5.871, 21.812], [1.825, 7.315, 17.033], [3.513, 7.62, 22.911], [7.469, 9.376, 23.283], [7.905, 9.455, 16.172], [2.262, 4.124, 21.324], [0.183, 9.478, 16.181], [8.764, 7.622, 22.912], [9.912, 2.371, 23.333], [10.233, 0.622, 21.518], [6.796, 7.162, 17.52], [3.524, 9.308, 19.868], [4.66, 2.37, 23.336], [9.035, 2.562, 19.206], [1.682, 1.779, 14.274], [2.084, 0.375, 19.297], [7.469, 5.873, 23.285], [8.764, 9.58, 18.764], [6.311, 5.765, 19.614], [2.262, 7.622, 21.327], [0.849, 9.372, 21.808], [8.765, 0.622, 22.912], [5.75, 1.258, 13.217], [2.583, 9.987, 15.099], [1.836, 5.538, 12.375], [8.397, 1.207, 17.134], [6.531, -0.008, 15.992], [1.613, 0.111, 16.46], [9.306, 7.408, 17.214], [0.282, 7.697, 16.339], [4.236, 7.762, 17.912], [5.994, 0.82, 17.54], [5.138, 9.403, 16.148], [9.872, 3.028, 15.72], [7.859, 7.704, 16.214], [9.338, 10.167, 17.15], [0.441, 0.822, 17.764], [4.502, 5.972, 15.94], [1.754, 6.274, 13.909], [0.067, 2.455, 18.378], [4.135, 4.787, 13.346], [2.544, 1.759, 16.679]]}, "run_times": ["melt and quench of 2 cells with the learned potential PET-MAD, 64 runs (164 atoms): 2,243 to 5,578 s each on 4 vCPUs (AMD EPYC, Intel Xeon).", "r²SCAN relaxation, 128 runs (164 atoms): 92 to 671 s each on 16 vCPUs (AMD EPYC, Intel Xeon).", "HSE06 single point, 4 runs (164 atoms): 344 to 856 s each on 16 vCPUs (AMD EPYC, Intel Xeon)."]}